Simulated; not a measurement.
{"formula": "C16H20N10O4S2Zn", "space_group": "P-1", "property": "band gap", "method": {"name": "HSE06, without phonons or spin–orbit coupling, but for the values that name the coupling", "program": "dft", "known_error": ""}, "notes": ["Coordinates of k are in the reciprocal axes of the conventional cell."], "structure": {"cell": {"a": 6.502, "b": 9.122, "c": 10.105, "alpha": 67.22, "beta": 80.35, "gamma": 73.49}, "sites": [["Zn", "1a", 0, 0, 0], ["C", "2i", 0.0701, 0.2105, 0.3417], ["C", "2i", 0.1058, 0.7157, 0.2946], ["C", "2i", 0.1969, 0.6251, 0.4257], ["C", "2i", 0.2662, 0.2767, 0.9294], ["C", "2i", 0.3141, 0.8992, 0.2384], ["C", "2i", 0.3482, 0.6773, 0.4654], ["C", "2i", 0.4135, 0.8159, 0.3682], ["C", "2i", 0.4224, 0.1231, 0.603], ["O", "2i", 0.0742, 0.8464, 0.6738], ["O", "2i", 0.242, 0.8555, 0.8952], ["N", "2i", 0.1221, 0.3463, 0.2459], ["N", "2i", 0.1603, 0.853, 0.2027], ["N", "2i", 0.1813, 0.1325, 0.4629], ["N", "2i", 0.188, 0.1674, 0.951], ["N", "2i", 0.3316, 0.1967, 0.483], ["H", "2i", 0.0162, 0.3201, 0.7387], ["H", "2i", 0.0459, 0.4036, 0.1539], ["H", "2i", 0.1493, 0.5144, 0.4964], ["H", "2i", 0.1409, 0.0288, 0.5395], ["H", "2i", 0.1829, 0.8238, 0.8297], ["H", "2i", 0.2514, 0.3788, 0.2582], ["H", "2i", 0.3354, 0.7579, 0.958], ["H", "2i", 0.3596, 1.0079, 0.1605], ["H", "2i", 0.3801, 0.0148, 0.6862], ["H", "2i", 0.4153, 0.6129, 0.5695], ["S", "2i", 0.3725, 0.4286, 0.9009]], "relaxed_in": "r²SCAN+rVV10", "starting_structure": "a measured one from the Crystallography Open Database"}, "values": {"band_gap_eV": 3.67, "gap_type": "direct", "valence_top_at": "zone-boundary point k = (0, 0, 0.5)", "conduction_bottom_at": "zone-boundary point k = (0, 0, 0.5)", "least_direct_gap_eV": 3.67, "band_gap_with_spin_orbit_eV": 3.67}, "ground_state": {"method": "r²SCAN+rVV10", "program": "dft", "energy_above_hull_meV_per_atom": 201, "band_gap_eV": 2.88, "magnetic_order": "none"}, "notes_on_the_results": {"notes": ["Spin–orbit coupling doesn't change the gap in r²SCAN on this structure, and so is taken not to change HSE06's.", "The remaining notes are on the crystal's structure and ground state.", "Its volume ends 5% smaller than in the measured structure from which it began. The calculation leaves out thermal and zero-point expansion."]}, "run_times": {"this_property": ["HSE06 single point with band energies (53 atoms, 24 k-points, bands at 4 k-points): 33 s on 32 vCPUs (AMD EPYC).", "r²SCAN single point, 2 runs (53 atoms): 8 s (24 k-points) and 16 s (72 k-points) on 16 vCPUs (AMD EPYC).", "r²SCAN single point with band energies, 2 runs (53 atoms, 24 k-points): 7 s (bands at 7 k-points) and 15 s (bands at 91 k-points) on 16 vCPUs (AMD EPYC).", "r²SCAN+SOC single point with band energies (53 atoms, 24 k-points, with a search for the band edges over many further k-points): 31 s on 16 vCPUs (AMD EPYC).", "Together these used 38 vCPU-minutes.", "Of these, the runs added for a study of the band edges with spin–orbit coupling (methods run: r²SCAN, r²SCAN+SOC) used 21 vCPU-minutes.", "A calculation may also rest on runs that weren't added for it."]}}